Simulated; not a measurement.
{"stack_from_the_bottom_up": "Cu(111) | 7 atomic planes of Ta-terminated rock-salt TaN(111) | 3 atomic planes of Ta(110) | Cu(111)", "subject": "The electrical resistance and the adhesion of a thin crystalline layer between two conductors, as at the floor of a via in a chip's wiring.", "series": ["Liners between two crystals of Cu(111) (what changes is the liner, which is one sheet, a film of about 1 nm, or a few such films)"], "method": {"structure": "Plane-wave PAW r²SCAN in our DFT code, at 0 K, with a smooth cutoff centred on 510 eV and no spin–orbit coupling. The slab has 322 atoms and 107 Å², with vacuum beyond it and a dipole correction. Its crystals share one plane lattice, at which each bulk was relaxed along the normal. Each lead's outer planes keep that bulk's spacing, and the upper ones move as one block. The rest was relaxed with 8 k-points in the plane and 0.2 eV of Gaussian smearing, without spin.", "search": "The learned potentials PET-MAD-XS and PET-MAD proposed forms, in 765 relaxations and short anneals. Those varied each crystal's translation and twin, and the number of each lead's atoms at its face (by whole formula units), which come from or go to its bulk. 2 of 2 independent searches ended within 0.01 J/m² of PET-MAD's lowest. r²SCAN relaxed 6 forms, and the lowest that kept both leads' crystals whole is given. The faces, their terminations and orientation, and the repeat were chosen, and not searched. The interfaces were kept sharp, so mixing and reaction weren't tried. A separate search, which let N move, follows the structure.", "resistance": "Landauer transmission at zero bias between two semi-infinite perfect crystals, from plane-wave PAW DFT in our DFT code, in r²SCAN, PBEsol and LAK (the meta-GGA of Lebeda, Aschebrock and Kümmel), all on one structure. The junction's potential comes from a slab of 512 atoms, with about 15 Å or more of each crystal, k-points that span 38 Å or more, a Gaussian smearing of 0.1 eV and no search for lower electronic states. Each crystal's potential comes from a bulk run of its own. The plane waves fade out smoothly around 510 eV in r²SCAN, 480 eV in PBEsol and 570 eV in LAK. The conductance per area, G, is averaged over the electrons' energies at 300 K, with the atoms at rest, and is summed over 52 inequivalent k-points in r²SCAN, on a fixed mesh of 10×10. With G₁ and G₂ the perfect crystals' ballistic conductances, the specific resistance is 1/G − (1/G₁ + 1/G₂)/2, a formula that takes the arriving electrons' directions to be randomised. 1 fΩ m² is 10⁻¹⁵ Ω m².", "adhesion": "The work of adhesion parts two materials. A bare lead is left with a perfect, pure face, for which any atoms come from or go to its bulk, and a film stays on its other side. Each half keeps the stack's plane lattice, and was shaken and relaxed by r²SCAN, with no search for reconstructions. The energies are single points with 16 k-points and 0.15 eV of smearing, extrapolated to none, each with a search for lower electronic states, which tries other magnetic orders in r²SCAN only. PBEsol and RPBE use r²SCAN's structures, scaled evenly to their own mean volume of the two leads."}, "checks_and_errors": {"resistance": "This method missed its lab check. On sharp joins of 27 pairs of elemental metals, the main method differed from the resistances measured in cold, mostly sputtered multilayers by a factor of 1.8 on average, with 16 too high, and several off by over threefold. A magnet counted by a quarter of the sum of its two spins' resistances. Without the 4 pairs that mix most in those samples the mean factor was 1.6. Where two pairs' measurements differ by over 75%, it ordered them rightly 83% of the time. Through a layer of h-BN it was many orders of magnitude under the one measurement, whose transferred sheet may not have been in clean contact. We found no usable measurement for a conducting liner, a residue or a compound's join. As a second code, SIESTA with TBtrans repeated 88 of our smaller junctions in PBEsol, on the same structures and by the same formula. Of those, 53 had a liner or residue, and 81 were drawn at random. It gave no result on 2 more. It hadn't finished 2 more. Our DFT code's whole resistance differed from SIESTA's by a median 1.9%, and by at most 17%.", "adhesion": "Works of adhesion missed our lab check, on 12 similar pairs, nearly all with Cu. Clean cells at 0 K differed from the measurements, most of which were made hot, by 99% of their size on average (10 too high).", "our_tests_of_these_stacks": "In 12 stacks, longer leads with refined k-points moved the resistance by under 4%, but by 9% through graphene. In eight, denser k-points moved the work by under 1%. Relaxing 4 Å more of each lead moved the work by up to 3%, and the resistance by up to 4% in six joins and by 5, 9 and 21% through three crystalline films. In 11 such stacks drawn at random, a search of twice the effort from another seed found a form over 0.01 J/m² lower once, by 0.08 J/m². The match matters more: Mo(001) | TiN(001) | Mo(001) had about three times the resistance and twice the adhesion with Mo[100] along TiN[110], atom for atom, as with their cube axes aligned, at 8:9 cells.", "limits": "The film has no vacancies or grain boundaries, and its atoms are at rest, so it lacks a real film's own resistivity, and its resistance needn't rise with its thickness. A real liner is often amorphous, off its formula or oxidised. A small repeat has no widely spaced misfit dislocations, and fixes the crystals' orientation and strain. The given work keeps TaN's Ta face ideal, both in the stack and bare, though the bare face is only a local minimum. "}, "layers_in_r²SCAN": {"lower Cu": {"crystal": "fcc", "surface_cells": 19, "principal_strains_in_the_plane_percent": [2.9, -0.8], "strain_along_the_normal_percent": -0.8}, "TaN (film 1)": {"crystal": "rock salt", "surface_cells": 13, "principal_strains_in_the_plane_percent": [1.2, -2.5], "height_from_its_lowest_atom_to_its_highest_A": 7.92, "mean_and_largest_distance_of_an_atom_from_its_crystal's_site_A": [0.2, 0.4], "least_angle_between_its_closest_rows_of_metal_atoms_and_those_of_the_crystal_below_deg": 10}, "Ta (film 2)": {"crystal": "bcc", "surface_cells": 14, "principal_strains_in_the_plane_percent": [3.4, -3.9], "height_from_its_lowest_atom_to_its_highest_A": 4.77, "mean_and_largest_distance_of_an_atom_from_its_crystal's_site_A": [0.22, 0.57], "least_angle_between_its_closest_rows_of_metal_atoms_and_those_of_the_crystal_below_deg": 16}, "upper Cu": {"crystal": "fcc", "surface_cells": 19, "principal_strains_in_the_plane_percent": [2.9, -0.8], "strain_along_the_normal_percent": -0.8, "least_angle_between_its_closest_rows_of_metal_atoms_and_those_of_the_crystal_below_deg": 7, "orientation": "the lower lead's"}, "atoms_added_to_the_lower_and_the_upper_lead's_perfect_face": [-1, 0]}, "resistance": {"by_method": {"r²SCAN": {"specific_resistance_fOhm_m2": 3.34, "conductance_per_fOhm_m2": 0.2359, "perfect_crystal's_ballistic_conductance_per_fOhm_m2": 1.11, "percent_of_channels_reflected": 78.8, "change_in_the_resistance_on_every_other_k_point_percent": -0.3}, "PBEsol": {"specific_resistance_fOhm_m2": 3.19, "conductance_per_fOhm_m2": 0.2447, "perfect_crystal's_ballistic_conductance_per_fOhm_m2": 1.11, "percent_of_channels_reflected": 78.0, "change_in_the_resistance_on_every_other_k_point_percent": 1.0}, "LAK": {"specific_resistance_fOhm_m2": 3.54, "conductance_per_fOhm_m2": 0.2252, "perfect_crystal's_ballistic_conductance_per_fOhm_m2": 1.11, "percent_of_channels_reflected": 79.8, "change_in_the_resistance_on_every_other_k_point_percent": -0.8}}, "range_across_methods_as_percent_of_their_mean": 10.6, "what_it_adds_to_a_via_of_10_by_10_nm_in_r²SCAN_ohm": 33.4}, "adhesion": {"lower Cu | TaN (film 1)": {"work_of_adhesion_J_m2": {"r²SCAN": 4.04, "PBEsol": 4.26, "RPBE": 3.27}, "work_functions_of_the_parted_faces_in_r²SCAN_eV": {"lower half": 4.8, "upper half": 4.92}}, "TaN (film 1) | Ta (film 2)": {"work_of_adhesion_J_m2": {"r²SCAN": 5.05, "PBEsol": 5.11, "RPBE": 4.38}, "work_functions_of_the_parted_faces_in_r²SCAN_eV": {"lower half": 4.91, "upper half": 4.85}}, "Ta (film 2) | upper Cu": {"work_of_adhesion_J_m2": {"r²SCAN": 3.43, "PBEsol": 3.56, "RPBE": 2.74}, "work_functions_of_the_parted_faces_in_r²SCAN_eV": {"lower half": 4.81, "upper half": 4.8}}}, "bonds_and_charges_in_r²SCAN": {"lower Cu | TaN (film 1)": {"spacing_of_the_two_first_layers_A": 2.12, "their_ranges_of_heights_A": [0.15, 0.31], "pairs_of_the_two_materials": {"Cu-N": {"shortest_A": 3.32}, "Cu-Ta": {"shortest_A": 2.55, "within_3.32_A": {"per_nm2": 47.5, "mean_A": 2.77}}}, "atoms_at_the_interface": {"lower Cu": {"Cu": {"atoms": 18, "mean_bader_charge_e": -0.29}}, "TaN (film 1)": {"Ta": {"atoms": 13, "mean_bader_charge_e": 1.31}}}}, "TaN (film 1) | Ta (film 2)": {"spacing_of_the_two_first_layers_A": 2.42, "their_ranges_of_heights_A": [0.13, 0.08], "pairs_of_the_two_materials": {"N-Ta": {"shortest_A": 3.69}, "Ta-Ta": {"shortest_A": 2.76, "within_3.48_A": {"per_nm2": 38.2, "mean_A": 3.04}}}, "atoms_at_the_interface": {"TaN (film 1)": {"Ta": {"atoms": 13, "mean_bader_charge_e": 0.84}}, "Ta (film 2)": {"Ta": {"atoms": 14, "mean_bader_charge_e": 0.0}}}}, "Ta (film 2) | upper Cu": {"spacing_of_the_two_first_layers_A": 2.32, "their_ranges_of_heights_A": [0.12, 0.39], "pairs_of_the_two_materials": {"Ta-Cu": {"shortest_A": 2.53, "within_3.32_A": {"per_nm2": 47.5, "mean_A": 2.88}}}, "atoms_at_the_interface": {"Ta (film 2)": {"Ta": {"atoms": 14, "mean_bader_charge_e": 0.23}}, "upper Cu": {"Cu": {"atoms": 19, "mean_bader_charge_e": -0.21}}}}, "the leads' deeper relaxed planes": {"lower Cu": {"Cu": {"atoms": 38, "mean_bader_charge_e": 0.0}}, "upper Cu": {"Cu": {"atoms": 38, "mean_bader_charge_e": 0.0}}}, "net_bader_charge_e_per_nm2": {"lower Cu": -4.9, "TaN (film 1)": 4.5, "Ta (film 2)": 4.3, "upper Cu": -3.8}}, "notes": ["These values are for the TaN's ideal Ta face. The lowest form that we found with N moved out from beneath such a face (3 N at the lower face and 7 N at the upper face, where each plane has 13 sites) is 1.23 J/m² lower in r²SCAN (13% of the two interfaces' summed works). Its resistance in fΩ m² is 4.17 in r²SCAN, 3.81 in PBEsol and 4.49 in LAK. Parting that form where it has such N takes 2.95 and 4.30 J/m² in r²SCAN, counted to bare TaN that keeps the moved N, and not to the ideal bare face, which mostly lies higher. That form also has another number of atoms at a conductor's face."], "structure": {"about": "The relaxed slab. Its first 38 atoms and its next 38 are perfect crystal, which the lower and the upper lead continue.", "cell_A": [[11.0638, 0.0, 0.0], [-5.1998, 9.7055, 0.0], [0.0, 0.0, 49.0]], "atoms_A": [["Cu", 0.72, 9.147, 8.548], ["Cu", 2.706, 7.615, 8.548], ["Cu", 4.691, 6.082, 8.548], ["Cu", 6.677, 4.55, 8.548], ["Cu", 8.662, 3.018, 8.548], ["Cu", -0.416, 1.485, 8.548], ["Cu", -3.63, 9.658, 8.548], ["Cu", -1.644, 8.126, 8.548], ["Cu", 0.341, 6.593, 8.548], ["Cu", 2.327, 5.061, 8.548], ["Cu", 4.313, 3.528, 8.548], ["Cu", 6.298, 1.996, 8.548], ["Cu", 8.284, 0.463, 8.548], ["Cu", 5.07, 8.636, 8.548], ["Cu", 7.055, 7.104, 8.548], ["Cu", -2.023, 5.572, 8.548], ["Cu", -0.037, 4.039, 8.548], ["Cu", 1.948, 2.507, 8.548], ["Cu", 3.934, 0.974, 8.548], ["Cu", 2.2, 9.008, 6.5], ["Cu", 4.186, 7.475, 6.5], ["Cu", 6.171, 5.943, 6.5], ["Cu", 8.157, 4.41, 6.5], ["Cu", -0.921, 2.878, 6.5], ["Cu", 1.064, 1.346, 6.5], ["Cu", -2.15, 9.519, 6.5], ["Cu", -0.164, 7.986, 6.5], ["Cu", 1.821, 6.454, 6.5], ["Cu", 3.807, 4.921, 6.5], ["Cu", 5.793, 3.389, 6.5], ["Cu", 7.778, 1.856, 6.5], ["Cu", 9.764, 0.324, 6.5], ["Cu", -4.514, 8.497, 6.5], ["Cu", -2.528, 6.964, 6.5], ["Cu", -0.543, 5.432, 6.5], ["Cu", 1.443, 3.9, 6.5], ["Cu", 3.428, 2.367, 6.5], ["Cu", 5.414, 0.835, 6.5], ["Cu", -2.358, 6.975, 40.071], ["Cu", -0.372, 5.443, 40.071], ["Cu", 1.614, 3.911, 40.071], ["Cu", 3.599, 2.378, 40.071], ["Cu", 5.585, 0.846, 40.071], ["Cu", 2.371, 9.019, 40.071], ["Cu", 4.356, 7.486, 40.071], ["Cu", 6.342, 5.954, 40.071], ["Cu", 8.328, 4.421, 40.071], ["Cu", -0.751, 2.889, 40.071], ["Cu", 1.235, 1.356, 40.071], ["Cu", -1.979, 9.53, 40.071], ["Cu", 0.007, 7.997, 40.071], ["Cu", 1.992, 6.465, 40.071], ["Cu", 3.978, 4.932, 40.071], ["Cu", 5.963, 3.4, 40.071], ["Cu", 7.949, 1.867, 40.071], ["Cu", 9.935, 0.335, 40.071], ["Cu", -4.343, 8.508, 40.071], ["Cu", 7.226, 7.115, 42.119], ["Cu", -1.852, 5.583, 42.119], ["Cu", 0.134, 4.05, 42.119], ["Cu", 2.119, 2.518, 42.119], ["Cu", 4.105, 0.985, 42.119], ["Cu", 0.891, 9.158, 42.119], ["Cu", 2.876, 7.626, 42.119], ["Cu", 4.862, 6.093, 42.119], ["Cu", 6.848, 4.561, 42.119], ["Cu", 8.833, 3.028, 42.119], ["Cu", -0.245, 1.496, 42.119], ["Cu", -3.459, 9.669, 42.119], ["Cu", -1.473, 8.137, 42.119], ["Cu", 0.512, 6.604, 42.119], ["Cu", 2.498, 5.072, 42.119], ["Cu", 4.484, 3.539, 42.119], ["Cu", 6.469, 2.007, 42.119], ["Cu", 8.455, 0.474, 42.119], ["Cu", 5.241, 8.647, 42.119], ["Cu", -3.548, 9.515, 14.712], ["Cu", -1.759, 7.74, 14.711], ["Cu", 0.793, 5.503, 14.683], ["Cu", 4.775, 4.035, 14.734], ["Cu", 6.206, 2.051, 14.772], ["Cu", 8.017, 0.305, 14.764], ["Cu", 4.674, 8.306, 14.738], ["Cu", 6.815, 7.101, 14.73], ["Cu", -1.715, 5.285, 14.666], ["Cu", 0.113, 3.21, 14.622], ["Cu", 2.485, 3.479, 14.682], ["Cu", 3.63, 1.333, 14.728], ["Cu", 0.081, 9.313, 14.758], ["Cu", 1.812, 7.732, 14.696], ["Cu", 3.469, 6.065, 14.722], ["Cu", 7.025, 4.718, 14.693], ["Cu", 8.746, 2.782, 14.746], ["Cu", -0.479, 0.922, 14.667], ["Cu", -2.134, 9.406, 12.71], ["Cu", -0.208, 7.805, 12.728], ["Cu", 1.777, 6.345, 12.599], ["Cu", 3.714, 4.814, 12.611], ["Cu", 5.777, 3.335, 12.622], ["Cu", 7.693, 1.76, 12.672], ["Cu", 9.606, 0.183, 12.614], ["Cu", 6.439, 8.468, 12.69], ["Cu", -2.674, 6.805, 12.665], ["Cu", -0.591, 5.293, 12.563], ["Cu", 1.367, 3.837, 12.558], ["Cu", 3.399, 2.355, 12.575], ["Cu", 5.335, 0.812, 12.651], ["Cu", 2.061, 8.941, 12.606], ["Cu", 4.038, 7.377, 12.602], ["Cu", 6.013, 5.86, 12.694], ["Cu", 8.137, 4.281, 12.602], ["Cu", -1.003, 2.702, 12.563], ["Cu", 1.087, 1.322, 12.741], ["Cu", -0.738, 9.274, 10.621], ["Cu", 1.224, 7.75, 10.584], ["Cu", 3.227, 6.216, 10.561], ["Cu", 5.209, 4.692, 10.585], ["Cu", 7.196, 3.147, 10.579], ["Cu", 9.159, 1.607, 10.57], ["Cu", 0.107, 0.118, 10.627], ["Cu", -3.117, 8.276, 10.635], ["Cu", -1.152, 6.743, 10.608], ["Cu", 0.851, 5.21, 10.547], ["Cu", 2.84, 3.668, 10.548], ["Cu", 4.842, 2.139, 10.571], ["Cu", 6.81, 0.61, 10.587], ["Cu", 3.588, 8.772, 10.564], ["Cu", 5.591, 7.26, 10.613], ["Cu", 7.547, 5.704, 10.6], ["Cu", -1.512, 4.167, 10.555], ["Cu", 0.486, 2.63, 10.572], ["Cu", 2.476, 1.097, 10.615], ["Ta", -1.907, 9.367, 16.806], ["Ta", 6.369, 0.413, 16.941], ["Ta", 9.377, 1.169, 16.901], ["Ta", 1.331, 1.868, 16.632], ["Ta", 4.28, 2.679, 16.925], ["Ta", 7.247, 3.401, 16.861], ["Ta", -0.725, 4.246, 16.852], ["Ta", 2.248, 4.933, 16.832], ["Ta", 5.244, 5.745, 16.727], ["Ta", -2.801, 6.444, 16.846], ["Ta", 0.097, 7.135, 16.692], ["Ta", 3.205, 7.926, 16.905], ["Ta", 6.223, 8.683, 16.864], ["N", -1.429, 7.724, 18.158], ["N", 1.358, 8.267, 17.991], ["N", 4.6, 9.218, 18.209], ["N", 1.681, 0.285, 18.176], ["N", 4.59, 0.835, 18.003], ["N", 7.773, 1.813, 18.189], ["N", -0.36, 2.441, 17.976], ["N", 2.464, 3.087, 18.01], ["N", 5.733, 4.089, 18.138], ["N", 8.531, 4.629, 18.041], ["N", 0.641, 5.521, 18.138], ["N", 3.598, 6.204, 18.116], ["N", 6.505, 6.851, 18.027], ["Ta", -3.237, 8.116, 19.266], ["Ta", -0.032, 9.022, 19.461], ["Ta", 2.755, 9.635, 19.258], ["Ta", 0.003, 0.92, 19.484], ["Ta", 3.121, 1.53, 19.434], ["Ta", 5.931, 2.181, 19.275], ["Ta", 9.117, 3.073, 19.459], ["Ta", 0.848, 3.67, 19.311], ["Ta", 3.902, 4.363, 19.148], ["Ta", 7.037, 5.33, 19.491], ["Ta", -1.16, 5.876, 19.282], ["Ta", 2.008, 6.871, 19.485], ["Ta", 4.985, 7.442, 19.473], ["N", -2.614, 6.654, 20.741], ["N", 0.13, 7.158, 20.556], ["N", 3.38, 8.169, 20.771], ["N", -4.739, 8.837, 20.693], ["N", -1.9, 9.372, 20.516], ["N", 6.496, 0.653, 20.757], ["N", 9.207, 1.166, 20.483], ["N", 1.457, 2.111, 20.737], ["N", 4.407, 2.876, 20.728], ["N", 7.248, 3.413, 20.544], ["N", -0.567, 4.437, 20.789], ["N", 2.269, 4.962, 20.504], ["N", 5.156, 5.552, 20.481], ["Ta", 6.552, 6.926, 21.813], ["Ta", -1.326, 7.911, 22.034], ["Ta", 1.532, 8.46, 21.868], ["Ta", 4.693, 9.501, 22.004], ["Ta", 1.894, 0.373, 22.048], ["Ta", 4.638, 0.998, 21.843], ["Ta", 7.892, 1.917, 21.998], ["Ta", -0.4, 2.519, 21.839], ["Ta", 2.726, 3.462, 22.024], ["Ta", 5.767, 4.183, 21.986], ["Ta", -2.436, 4.765, 21.828], ["Ta", 0.786, 5.663, 22.004], ["Ta", 3.623, 6.262, 21.871], ["N", 7.123, 5.399, 23.259], ["N", -1.086, 6.076, 23.1], ["N", 2.126, 6.933, 23.301], ["N", 4.997, 7.6, 23.144], ["N", -3.232, 8.209, 23.045], ["N", 0.065, 9.186, 23.269], ["N", 8.119, 0.06, 23.168], ["N", 0.177, 0.989, 23.252], ["N", 3.154, 1.732, 23.261], ["N", 6.093, 2.305, 23.141], ["N", 9.166, 3.199, 23.261], ["N", 0.867, 3.808, 23.105], ["N", 4.124, 4.595, 23.291], ["Ta", 5.426, 5.839, 24.513], ["Ta", -2.678, 6.738, 24.494], ["Ta", 0.395, 7.398, 24.458], ["Ta", 3.424, 8.078, 24.549], ["Ta", -4.715, 8.926, 24.493], ["Ta", -1.681, 9.646, 24.439], ["Ta", 6.568, 0.609, 24.542], ["Ta", 9.501, 1.443, 24.527], ["Ta", 1.453, 2.275, 24.478], ["Ta", 4.533, 2.82, 24.556], ["Ta", 7.463, 3.638, 24.524], ["Ta", -0.663, 4.504, 24.499], ["Ta", 2.416, 5.09, 24.427], ["Ta", 3.041, 2.859, 26.921], ["Ta", 0.695, 1.249, 26.967], ["Ta", 4.092, 9.658, 26.918], ["Ta", 1.64, 8.421, 26.917], ["Ta", -0.765, 6.931, 26.922], ["Ta", 7.964, 5.396, 26.896], ["Ta", 5.482, 4.221, 26.925], ["Ta", 3.237, 6.108, 26.886], ["Ta", 0.801, 4.618, 26.897], ["Ta", -1.5, 3.072, 26.929], ["Ta", 7.073, 1.91, 26.928], ["Ta", 4.603, 0.536, 26.914], ["Ta", -2.995, 8.664, 26.918], ["Ta", 5.71, 7.331, 26.892], ["Ta", 5.031, 2.319, 29.301], ["Ta", 2.641, 0.902, 29.317], ["Ta", 6.092, 9.178, 29.295], ["Ta", 3.655, 7.847, 29.267], ["Ta", 1.235, 6.476, 29.261], ["Ta", -1.148, 5.023, 29.271], ["Ta", 7.487, 3.65, 29.266], ["Ta", 4.329, 5.084, 29.308], ["Ta", 1.917, 3.676, 29.324], ["Ta", -0.478, 2.228, 29.376], ["Ta", 8.148, 0.874, 29.366], ["Ta", 0.512, 9.245, 29.35], ["Ta", -1.866, 7.82, 29.335], ["Ta", 6.791, 6.411, 29.312], ["Ta", 6.652, 1.609, 31.633], ["Ta", 4.257, 0.23, 31.62], ["Ta", -3.333, 8.504, 31.573], ["Ta", 5.311, 7.118, 31.555], ["Ta", 2.855, 5.765, 31.539], ["Ta", 0.415, 4.376, 31.55], ["Ta", 9.056, 2.973, 31.594], ["Ta", 5.87, 4.376, 31.566], ["Ta", 3.407, 3.022, 31.577], ["Ta", 0.973, 1.579, 31.636], ["Ta", 9.618, 0.125, 31.655], ["Ta", 2.01, 8.465, 31.614], ["Ta", -0.373, 7.103, 31.587], ["Ta", -2.761, 5.72, 31.58], ["Cu", 1.864, 6.57, 33.821], ["Cu", 4.169, 4.992, 33.743], ["Cu", 6.088, 3.365, 33.943], ["Cu", 8.093, 1.937, 33.927], ["Cu", 10.099, 0.554, 34.122], ["Cu", -4.475, 8.597, 33.887], ["Cu", -2.275, 7.148, 33.839], ["Cu", -0.417, 5.503, 33.843], ["Cu", 1.825, 3.962, 33.767], ["Cu", 3.756, 2.374, 34.02], ["Cu", 5.636, 0.903, 33.982], ["Cu", 2.484, 9.269, 34.024], ["Cu", 4.203, 7.601, 33.834], ["Cu", 6.487, 6.057, 33.777], ["Cu", 8.388, 4.416, 33.894], ["Cu", -0.549, 2.957, 33.838], ["Cu", 1.411, 1.467, 34.13], ["Cu", -2.039, 9.586, 33.962], ["Cu", 0.073, 8.227, 33.924], ["Cu", 0.553, 6.696, 35.943], ["Cu", 2.601, 5.193, 35.864], ["Cu", 4.586, 3.664, 35.97], ["Cu", 6.562, 2.08, 36.019], ["Cu", 8.552, 0.593, 36.078], ["Cu", 5.262, 8.702, 36.006], ["Cu", -3.773, 7.2, 35.922], ["Cu", -1.794, 5.679, 35.939], ["Cu", 0.251, 4.169, 35.911], ["Cu", 2.246, 2.675, 36.041], ["Cu", 4.16, 1.032, 36.042], ["Cu", 0.965, 9.249, 36.039], ["Cu", 2.905, 7.706, 35.964], ["Cu", 4.944, 6.196, 35.869], ["Cu", 6.928, 4.663, 35.943], ["Cu", 8.95, 3.126, 35.975], ["Cu", -0.12, 1.648, 36.093], ["Cu", 1.768, -0.003, 36.044], ["Cu", -1.412, 8.217, 35.988], ["Cu", -0.882, 6.825, 38.024], ["Cu", 1.123, 5.312, 37.995], ["Cu", 3.109, 3.805, 38.034], ["Cu", 5.067, 2.249, 38.034], ["Cu", 7.051, 0.707, 38.064], ["Cu", 3.83, 8.86, 38.051], ["Cu", 5.832, 7.33, 38.013], ["Cu", 7.822, 5.813, 38.013], ["Cu", -1.243, 4.296, 38.01], ["Cu", 0.742, 2.789, 38.059], ["Cu", 2.692, 1.216, 38.048], ["Cu", -0.515, 9.376, 38.056], ["Cu", 1.475, 7.841, 38.038], ["Cu", 3.48, 6.322, 37.993], ["Cu", 5.464, 4.807, 38.012], ["Cu", 7.445, 3.274, 38.024], ["Cu", 9.426, 1.75, 38.067], ["Cu", 0.324, 0.181, 38.058], ["Cu", -2.875, 8.346, 38.04]]}, "forms_with_N_moved_into_an_interface": {"method": "A separate search moved N from the plane just beneath either Ta face into the interface, and left vacancies. An N counts as moved if it ends beyond the outer Ta plane's mean height. In 495 relaxations, the learned potentials PET-MAD-XS and PET-MAD varied how many moved, their places and the crystals' translation. r²SCAN relaxed their lowest form for 6 counts of moved N. The share between the two faces is the potentials' choice, and an energy covers both. N wasn't taken from deeper planes or dissolved in a neighbour, so a lower form may well exist, and no barrier was calculated. The single points, transmissions and partings are made as for the given form, and the last two only where this one is lower.", "r²SCAN_energy_over_the_lowest_ideal_form_on_the_relaxations'_k_points_J_m2": {"0 N at the lower face and 1 at the upper": -0.19, "2 N at the lower face and 7 at the upper": -1.19, "3 N at the lower face and 7 at the upper": -1.22, "4 N at the lower face and 7 at the upper": -1.1, "5 N at the lower face and 7 at the upper": -1.08, "6 N at the lower face and 7 at the upper": -0.99}, "the_lowest": {"form": "At lower Cu | TaN (film 1), 3 N, for a plane's 13, lie 1.0 Å beyond the mean height of the TaN's outer Ta plane, and 1.9 Å from the nearest atom (Cu) of the other material. At TaN (film 1) | Ta (film 2), 7 N, for a plane's 13, lie 1.1 to 1.2 Å beyond the mean height of the TaN's outer Ta plane, and 2.1 to 2.2 Å from the nearest atom (Ta) of the other material. That form also has another number of atoms at a conductor's face.", "atoms_added_to_the_lower_and_the_upper_lead's_perfect_face": [0, 0], "single_point_energy_over_the_given_form_J_m2": {"r²SCAN": -1.23, "PBEsol": -1.05, "RPBE": -1.05}, "specific_resistance_fOhm_m2": {"r²SCAN": 4.17, "PBEsol": 3.81, "LAK": 4.49}, "work_of_adhesion_with_the_moved_N_left_on_the_TaN_J_m2": {"lower Cu | TaN (film 1)": {"r²SCAN": 2.95, "PBEsol": 3.17, "RPBE": 2.25}, "TaN (film 1) | Ta (film 2)": {"r²SCAN": 4.3, "PBEsol": 4.54, "RPBE": 3.53}}, "notes": ["Its work is counted to a bare face that keeps that N, whereas the given form's is counted to the ideal one. So it can be the smaller though this stack is lower, and a cut that takes the N from the TaN wasn't tried.", "The TaN's distortion and the other material's face can change too, so the changes in energy and resistance needn't be the moved N's alone."], "structure": {"about": "The relaxed slab. Its first 38 atoms and its next 38 are perfect crystal, which the lower and the upper lead continue.", "cell_A": [[11.0638, 0.0, 0.0], [-5.1998, 9.7055, 0.0], [0.0, 0.0, 49.0]], "atoms_A": [["Cu", 0.72, 9.147, 8.548], ["Cu", 2.706, 7.615, 8.548], ["Cu", 4.691, 6.082, 8.548], ["Cu", 6.677, 4.55, 8.548], ["Cu", 8.662, 3.018, 8.548], ["Cu", -0.416, 1.485, 8.548], ["Cu", -3.63, 9.658, 8.548], ["Cu", -1.644, 8.126, 8.548], ["Cu", 0.341, 6.593, 8.548], ["Cu", 2.327, 5.061, 8.548], ["Cu", 4.313, 3.528, 8.548], ["Cu", 6.298, 1.996, 8.548], ["Cu", 8.284, 0.463, 8.548], ["Cu", 5.07, 8.636, 8.548], ["Cu", 7.055, 7.104, 8.548], ["Cu", -2.023, 5.572, 8.548], ["Cu", -0.037, 4.039, 8.548], ["Cu", 1.948, 2.507, 8.548], ["Cu", 3.934, 0.974, 8.548], ["Cu", 2.2, 9.008, 6.5], ["Cu", 4.186, 7.475, 6.5], ["Cu", 6.171, 5.943, 6.5], ["Cu", 8.157, 4.41, 6.5], ["Cu", -0.921, 2.878, 6.5], ["Cu", 1.064, 1.346, 6.5], ["Cu", -2.15, 9.519, 6.5], ["Cu", -0.164, 7.986, 6.5], ["Cu", 1.821, 6.454, 6.5], ["Cu", 3.807, 4.921, 6.5], ["Cu", 5.793, 3.389, 6.5], ["Cu", 7.778, 1.856, 6.5], ["Cu", 9.764, 0.324, 6.5], ["Cu", -4.514, 8.497, 6.5], ["Cu", -2.528, 6.964, 6.5], ["Cu", -0.543, 5.432, 6.5], ["Cu", 1.443, 3.9, 6.5], ["Cu", 3.428, 2.367, 6.5], ["Cu", 5.414, 0.835, 6.5], ["Cu", 3.79, 6.752, 40.319], ["Cu", 5.776, 5.219, 40.319], ["Cu", 7.761, 3.687, 40.319], ["Cu", 9.747, 2.154, 40.319], ["Cu", 0.669, 0.622, 40.319], ["Cu", -2.546, 8.795, 40.319], ["Cu", -0.56, 7.262, 40.319], ["Cu", 1.426, 5.73, 40.319], ["Cu", 3.411, 4.197, 40.319], ["Cu", 5.397, 2.665, 40.319], ["Cu", 7.383, 1.133, 40.319], ["Cu", 4.168, 9.306, 40.319], ["Cu", 6.154, 7.773, 40.319], ["Cu", -2.924, 6.241, 40.319], ["Cu", -0.938, 4.708, 40.319], ["Cu", 1.047, 3.176, 40.319], ["Cu", 3.033, 1.643, 40.319], ["Cu", 5.018, 0.111, 40.319], ["Cu", 1.804, 8.284, 40.319], ["Cu", 2.31, 6.891, 42.367], ["Cu", 4.296, 5.359, 42.367], ["Cu", 6.281, 3.826, 42.367], ["Cu", 8.267, 2.294, 42.367], ["Cu", 10.252, 0.761, 42.367], ["Cu", -4.025, 8.934, 42.367], ["Cu", -2.04, 7.402, 42.367], ["Cu", -0.054, 5.869, 42.367], ["Cu", 1.931, 4.337, 42.367], ["Cu", 3.917, 2.805, 42.367], ["Cu", 5.903, 1.272, 42.367], ["Cu", 2.689, 9.445, 42.367], ["Cu", 4.674, 7.913, 42.367], ["Cu", 6.66, 6.38, 42.367], ["Cu", -2.418, 4.848, 42.367], ["Cu", -0.433, 3.315, 42.367], ["Cu", 1.553, 1.783, 42.367], ["Cu", 3.538, 0.25, 42.367], ["Cu", 0.324, 8.424, 42.367], ["Cu", -3.696, 9.463, 14.855], ["Cu", -1.782, 7.924, 14.801], ["Cu", 0.267, 6.487, 14.973], ["Cu", 2.247, 4.755, 14.739], ["Cu", 4.292, 3.218, 14.548], ["Cu", 6.393, 2.055, 14.568], ["Cu", 8.312, 0.587, 14.867], ["Cu", 4.88, 8.575, 14.849], ["Cu", 6.753, 6.97, 14.836], ["Cu", -2.281, 5.556, 14.711], ["Cu", -0.034, 3.947, 14.772], ["Cu", 2.002, 2.262, 14.856], ["Cu", 3.92, 0.769, 14.46], ["Cu", 0.845, 9.189, 14.766], ["Cu", 2.593, 7.583, 14.799], ["Cu", 4.488, 5.962, 14.454], ["Cu", 6.411, 4.497, 14.539], ["Cu", 8.638, 3.036, 14.461], ["Cu", -0.39, 1.478, 14.85], ["Cu", -2.263, 9.355, 12.613], ["Cu", -0.213, 7.91, 12.776], ["Cu", 1.75, 6.339, 12.756], ["Cu", 3.688, 4.748, 12.556], ["Cu", 5.722, 3.288, 12.518], ["Cu", 7.763, 1.771, 12.567], ["Cu", 9.723, 0.274, 12.726], ["Cu", 6.435, 8.407, 12.719], ["Cu", -2.645, 6.887, 12.672], ["Cu", -0.626, 5.366, 12.747], ["Cu", 1.363, 3.759, 12.672], ["Cu", 3.322, 2.206, 12.566], ["Cu", 5.408, 0.748, 12.573], ["Cu", 2.173, 8.951, 12.701], ["Cu", 4.091, 7.435, 12.621], ["Cu", 6.063, 5.896, 12.57], ["Cu", 8.059, 4.374, 12.549], ["Cu", -0.938, 2.793, 12.61], ["Cu", 1.011, 1.215, 12.719], ["Cu", -0.75, 9.263, 10.598], ["Cu", 1.237, 7.756, 10.652], ["Cu", 3.202, 6.235, 10.596], ["Cu", 5.195, 4.7, 10.549], ["Cu", 7.204, 3.156, 10.544], ["Cu", 9.203, 1.625, 10.572], ["Cu", 0.1, 0.091, 10.626], ["Cu", -3.137, 8.247, 10.595], ["Cu", -1.119, 6.742, 10.642], ["Cu", 0.857, 5.208, 10.639], ["Cu", 2.82, 3.647, 10.558], ["Cu", 4.814, 2.118, 10.548], ["Cu", 6.826, 0.597, 10.566], ["Cu", 3.6, 8.805, 10.61], ["Cu", 5.573, 7.269, 10.576], ["Cu", 7.569, 5.73, 10.56], ["Cu", -1.481, 4.197, 10.591], ["Cu", 0.495, 2.631, 10.599], ["Cu", 2.446, 1.08, 10.571], ["Ta", -1.069, 5.248, 17.106], ["Ta", 7.006, 4.496, 17.128], ["Ta", 3.958, 3.787, 17.111], ["Ta", 0.913, 3.0, 17.12], ["Ta", 9.029, 2.27, 17.054], ["Ta", 6.028, 1.467, 17.103], ["Ta", 3.036, 0.778, 17.073], ["Ta", 0.006, 0.003, 17.036], ["Ta", 2.924, 8.952, 17.102], ["Ta", -0.129, 8.239, 17.14], ["Ta", -3.136, 7.575, 17.112], ["Ta", 4.907, 6.729, 17.043], ["Ta", 1.938, 6.021, 17.146], ["N", -1.454, 6.986, 18.361], ["N", 6.618, 6.232, 18.265], ["N", 3.576, 5.487, 16.109], ["N", 0.616, 4.755, 18.364], ["N", 8.686, 4.06, 16.118], ["N", 5.668, 3.235, 18.294], ["N", 2.613, 2.492, 18.354], ["N", -0.333, 1.742, 18.301], ["N", 7.749, 1.012, 18.34], ["N", 4.747, 0.241, 16.13], ["N", -3.498, 9.315, 18.36], ["N", 4.595, 8.489, 18.345], ["N", 1.576, 7.759, 18.378], ["Ta", 0.277, 6.499, 19.61], ["Ta", -2.733, 5.629, 19.478], ["Ta", 5.209, 5.028, 19.504], ["Ta", 2.434, 4.35, 19.465], ["Ta", -0.857, 3.544, 19.451], ["Ta", 7.46, 2.877, 19.482], ["Ta", 4.38, 1.899, 19.48], ["Ta", 1.275, 1.276, 19.696], ["Ta", 9.452, 0.553, 19.581], ["Ta", 1.09, 9.539, 19.513], ["Ta", -1.663, 8.859, 19.462], ["Ta", 6.325, 7.936, 19.497], ["Ta", 3.316, 7.089, 19.477], ["N", -0.147, 8.258, 20.845], ["N", -3.096, 7.519, 20.81], ["N", 5.027, 6.761, 20.873], ["N", 1.953, 6.055, 20.838], ["N", -1.022, 5.239, 20.818], ["N", 6.947, 4.486, 20.854], ["N", 4.039, 3.721, 20.802], ["N", 0.962, 3.064, 20.767], ["N", 9.037, 2.279, 20.885], ["N", 6.122, 1.556, 20.799], ["N", 3.075, 0.79, 20.844], ["N", 5.868, 9.618, 20.819], ["N", 2.905, 8.938, 20.777], ["Ta", 1.507, 7.782, 22.191], ["Ta", -1.408, 6.949, 22.215], ["Ta", 6.821, 6.197, 22.221], ["Ta", 3.51, 5.437, 22.172], ["Ta", 0.71, 4.738, 22.146], ["Ta", 8.689, 4.153, 22.193], ["Ta", 5.585, 3.102, 22.185], ["Ta", 2.667, 2.525, 22.178], ["Ta", -0.309, 1.725, 22.169], ["Ta", 7.755, 0.948, 22.23], ["Ta", 4.789, 0.323, 22.195], ["Ta", -3.497, 9.374, 22.136], ["Ta", 4.541, 8.636, 22.215], ["N", 1.173, 9.509, 25.819], ["N", -1.839, 8.771, 23.363], ["N", 6.3, 7.974, 23.324], ["N", 3.353, 7.225, 23.312], ["N", 0.2, 6.587, 25.747], ["N", -2.641, 5.7, 25.773], ["N", 5.356, 4.995, 23.292], ["N", 2.179, 4.205, 25.659], ["N", -0.77, 3.498, 23.361], ["N", 7.414, 2.785, 23.344], ["N", 4.196, 2.211, 25.731], ["N", 1.355, 1.332, 25.778], ["N", 9.548, 0.361, 25.806], ["Ta", 2.954, 8.894, 24.627], ["Ta", -0.155, 8.33, 24.608], ["Ta", -3.127, 7.479, 24.656], ["Ta", 5.044, 6.681, 24.659], ["Ta", 1.977, 6.053, 24.59], ["Ta", -1.018, 5.326, 24.521], ["Ta", 7.067, 4.488, 24.631], ["Ta", 3.927, 3.825, 24.47], ["Ta", 0.857, 3.037, 24.577], ["Ta", 9.042, 2.181, 24.672], ["Ta", 6.095, 1.601, 24.682], ["Ta", 3.022, 0.849, 24.539], ["Ta", 0.119, -0.008, 24.571], ["Ta", -0.349, 1.503, 27.139], ["Ta", 8.143, 0.059, 27.309], ["Ta", 0.915, 7.982, 27.269], ["Ta", -1.574, 6.889, 27.158], ["Ta", 6.878, 5.739, 27.221], ["Ta", 4.8, 4.02, 27.102], ["Ta", 2.414, 2.595, 27.106], ["Ta", -1.543, 4.035, 27.051], ["Ta", 7.262, 2.7, 27.253], ["Ta", 4.983, 0.918, 27.191], ["Ta", -2.942, 9.338, 27.021], ["Ta", 5.583, 8.263, 27.075], ["Ta", 3.52, 6.633, 27.178], ["Ta", 1.029, 5.125, 27.16], ["Ta", 1.035, 0.553, 29.47], ["Ta", 4.439, 8.916, 29.584], ["Ta", 2.121, 7.381, 29.627], ["Ta", -0.324, 6.033, 29.58], ["Ta", 8.277, 4.775, 29.553], ["Ta", 5.899, 3.343, 29.557], ["Ta", 3.542, 1.832, 29.523], ["Ta", 0.41, 3.289, 29.428], ["Ta", 8.998, 2.004, 29.506], ["Ta", 6.591, 0.514, 29.624], ["Ta", -0.996, 8.773, 29.503], ["Ta", -3.464, 7.532, 29.479], ["Ta", 5.167, 6.148, 29.557], ["Ta", 2.84, 4.601, 29.486], ["Ta", -2.631, 9.549, 31.796], ["Ta", 5.968, 8.24, 31.826], ["Ta", 3.544, 6.725, 31.881], ["Ta", 1.18, 5.246, 31.87], ["Ta", -1.239, 3.959, 31.827], ["Ta", 7.405, 2.642, 31.834], ["Ta", 5.014, 1.199, 31.836], ["Ta", 2.007, 2.565, 31.759], ["Ta", -0.467, 1.273, 31.777], ["Ta", 2.968, 9.58, 31.85], ["Ta", 0.565, 8.1, 31.867], ["Ta", -1.846, 6.773, 31.874], ["Ta", 6.807, 5.455, 31.859], ["Ta", 4.433, 3.979, 31.788], ["Cu", -2.924, 6.296, 34.233], ["Cu", -0.844, 4.949, 34.205], ["Cu", 0.896, 3.255, 34.026], ["Cu", 3.219, 1.7, 33.998], ["Cu", 5.117, 0.067, 34.179], ["Cu", 1.985, 8.373, 34.147], ["Cu", 3.943, 6.918, 34.385], ["Cu", 5.662, 5.281, 34.177], ["Cu", 7.833, 3.899, 34.133], ["Cu", 9.647, 2.23, 34.063], ["Cu", 0.889, 0.65, 33.979], ["Cu", -2.418, 8.754, 34.231], ["Cu", -0.478, 7.332, 34.219], ["Cu", 1.549, 5.992, 34.301], ["Cu", 3.242, 4.297, 34.061], ["Cu", 5.511, 2.802, 34.052], ["Cu", 7.385, 1.166, 34.12], ["Cu", 4.395, 9.362, 34.057], ["Cu", 6.302, 7.792, 34.314], ["Cu", 6.699, 6.412, 36.295], ["Cu", -2.345, 4.93, 36.264], ["Cu", -0.393, 3.398, 36.179], ["Cu", 1.644, 1.89, 36.095], ["Cu", 3.624, 0.355, 36.202], ["Cu", 0.43, 8.505, 36.259], ["Cu", 2.413, 7.02, 36.337], ["Cu", 4.311, 5.394, 36.268], ["Cu", 6.343, 3.905, 36.203], ["Cu", 8.317, 2.387, 36.187], ["Cu", 10.366, 0.883, 36.129], ["Cu", -3.921, 9.065, 36.243], ["Cu", -1.969, 7.459, 36.289], ["Cu", 0.029, 5.971, 36.302], ["Cu", 1.95, 4.403, 36.203], ["Cu", 3.984, 2.898, 36.128], ["Cu", 5.966, 1.369, 36.19], ["Cu", 2.809, 9.556, 36.199], ["Cu", 4.798, 8.063, 36.319], ["Cu", 5.242, 6.599, 38.3], ["Cu", 7.242, 5.058, 38.297], ["Cu", -1.827, 3.531, 38.275], ["Cu", 0.175, 2.018, 38.235], ["Cu", 2.154, 0.505, 38.264], ["Cu", -1.074, 8.668, 38.281], ["Cu", 0.908, 7.13, 38.316], ["Cu", 2.878, 5.568, 38.3], ["Cu", 4.881, 4.035, 38.271], ["Cu", 6.875, 2.518, 38.266], ["Cu", 8.879, 1.005, 38.251], ["Cu", 5.66, 9.203, 38.293], ["Cu", -3.451, 7.637, 38.289], ["Cu", -1.459, 6.092, 38.311], ["Cu", 0.526, 4.548, 38.284], ["Cu", 2.526, 3.027, 38.24], ["Cu", 4.512, 1.51, 38.257], ["Cu", 1.306, 9.692, 38.267], ["Cu", 3.287, 8.172, 38.312]]}}}, "run_times": ["r²SCAN relaxation of a bulk crystal, in our DFT code, 2 runs (1 to 2 atoms): 4 to 6 s each on 8 vCPUs (AMD EPYC).", "r²SCAN relaxation of a bulk crystal, in our DFT code (1 atoms): 7 s on 16 vCPUs (AMD EPYC).", "r²SCAN relaxation of the bulk crystals on their common plane lattice, in our DFT code (2 atoms): 99 s on 16 vCPUs (AMD EPYC).", "search for the stack's forms with the learned potentials PET-MAD-XS and PET-MAD, 2 runs (322 atoms): 2,855 to 6,744 s each on 32 vCPUs (AMD EPYC).", "r²SCAN relaxation of the stack, in our DFT code, 6 runs (320 to 323 atoms): 146 to 279 s each on one H200.", "r²SCAN single point of a strained bulk crystal, in our DFT code (1 atoms): 66 s on 16 vCPUs (AMD EPYC).", "r²SCAN single point, in our DFT code, 5 runs (95 to 322 atoms): 49 to 287 s each on one H200.", "r²SCAN relaxation of one of the parted halves, in our DFT code, 4 runs (95 to 228 atoms): 12 to 64 s each on one H200.", "r²SCAN relaxation of one of the parted halves, in our DFT code, 5 runs (95 to 228 atoms): 14 to 66 s each on one H100.", "r²SCAN single point, in our DFT code, in which at least one calculation stopped for want of memory, 2 runs: 685 to 715 s each on 16 vCPUs (AMD EPYC).", "PBEsol relaxation of a bulk crystal, in our DFT code (1 atoms): 6 s on 8 vCPUs (AMD EPYC).", "PBEsol single point, in our DFT code, 7 runs (95 to 322 atoms): 38 to 627 s each on one H200.", "RPBE relaxation of a bulk crystal, in our DFT code (1 atoms): 6 s on 8 vCPUs (AMD EPYC).", "RPBE single point, in our DFT code, 7 runs (95 to 322 atoms): 33 to 189 s each on one H200.", "PBEsol single point of a strained bulk crystal, in our DFT code (1 atoms): 55 s on 16 vCPUs (AMD EPYC).", "RPBE single point of a strained bulk crystal, in our DFT code (1 atoms): 59 s on 16 vCPUs (AMD EPYC).", "r²SCAN single point, in our DFT code, 6 runs (95 to 323 atoms): 57 to 475 s each on one H100.", "PBEsol single point, in our DFT code, in which at least one calculation stopped for want of memory: 268 s on 16 vCPUs (AMD EPYC).", "RPBE single point, in our DFT code, in which at least one calculation stopped for want of memory: 257 s on 16 vCPUs (AMD EPYC).", "r²SCAN transmission in our DFT code (512 atoms): 332 s on one H200.", "PBEsol transmission in our DFT code, 2 runs (512 to 513 atoms): 433 to 444 s each on one H100.", "LAK transmission in our DFT code (512 atoms): 411 s on one H200.", "search for forms with N moved into an interface with the learned potentials PET-MAD-XS and PET-MAD (322 atoms): 3,958 s on 32 vCPUs (AMD EPYC).", "r²SCAN relaxation of the stack, in our DFT code, 6 runs (322 to 323 atoms): 131 to 173 s each on one H100.", "PBEsol single point, in our DFT code, 4 runs (137 to 323 atoms): 72 to 185 s each on one H100.", "RPBE single point, in our DFT code, 4 runs (137 to 323 atoms): 81 to 226 s each on one H100.", "r²SCAN transmission in our DFT code (513 atoms): 374 s on one H100.", "LAK transmission in our DFT code (513 atoms): 532 s on one H100."]}